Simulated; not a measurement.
{"formula": "GeAsTe3", "space_group": "P2_1/m", "property": "lattice thermal conductivity", "of": {"temperature_K": 600}, "method": {"name": "the phonons' Boltzmann equation with three-phonon, four-phonon and isotope scattering but none by electrons, and wave-like tunnelling between branches, on forces from r²SCAN+rVV10", "program": "The DFT code, phono3py 4.13 and FourPhonon 1.3, with our own scripts for the force constants", "known_error": "In our tests near 300 K, some in PBEsol, crystals that were too anharmonic for this method or had imaginary modes came out at 0.3 to 4 times the measured value."}, "notes": ["The crystal is taken as perfectly ordered, and any mixing of its elements on one kind of site, as in a solid solution, would usually lower the conductivity, and greatly if their masses differ widely.", "An element's sites are numbered in the order in which the structure lists them.", "The supercells' electrons are smeared by 0.2 eV, which weakens any anomaly that comes from the Fermi surface.", "Wavevectors q are in the reciprocal axes of the conventional cell.", "The values leave out spin–orbit coupling."], "caution": "Some of these results are doubtful; see the notes after them.", "values": {"conductivity_W_per_m_K": null}, "structure": {"cell": {"a": 7.128, "b": 3.934, "c": 10.529, "beta": 103.98}, "sites": [["Ge", "2e", 0.2267, 0.25, 0.0036], ["As", "2e", 0.3803, 0.25, 0.3507], ["Te", "2e", 0.5157, 0.25, 0.8295], ["Te", "2e", 0.7468, 0.25, 0.495], ["Te", "2e", 0.9672, 0.25, 0.1656]], "relaxed_in": "r²SCAN+rVV10", "starting_structure": "a calculated one from the Alexandria database"}, "ground_state": {"method": "r²SCAN+rVV10", "program": "dft", "energy_above_hull_meV_per_atom": 52, "magnetic_order": "none"}, "notes_on_the_results": {"notes": ["The conductivity isn't settled, since in displacements as large as thermal motion's at 600 K the cubic forces are 33.8% of the harmonic ones, and we trust force constants of the lattice at rest only up to 30%. The fitted force constants give no imaginary phonon.", "Its phonons' widths are on average 15.4% of their frequencies, counting none as over 100%, where we trust this perturbation theory only up to 8%. The solution itself came to 0.49 W/(m K), as a mean over directions. That and the figures below may be far off, and count as no values. In our tests, crystals that were too anharmonic mostly came out at 0.4 to 0.9 times their measured conductivities, but CuI at 4 times. The force constants were fitted to the forces in 142 randomly displaced supercells, without the long-range forces of Born charges, which need a gap.", "By direction, the solution came to 0.31 W/(m K) along a, 0.65 along b and 0.46 along c, and its principal values are 0.27, 0.55 and 0.65. The lowest lies 22° from a.", "In r²SCAN+rVV10 the crystal has no gap, or one of under 0.1 eV. Heat that electrons carry, which is most of a good metal's, is left out, and so is their scattering of phonons. In our test, InAs, InSb and black phosphorus, whose calculated gaps are under 0.1 eV, came within 13% of their measured conductivities. Cu, TiC and θ-TaN came within 15% of the lattice's part in published calculations that have that scattering, but W was 4 times as high. Al was about 2 to 3.5 times as high as published even without it. TiN, HfN, TaC and NbC, which were checked for their high values, were 4 to 9 times as high as published lattice parts.", "The heat capacity is 1.44 MJ/(m³ K). In displacements as large as classical thermal motion's, the cubic forces are 34% of the harmonic ones. The strongest bonds set that figure, which says little of a loosely held atom. Over all the modes, most of which carry little heat, the phonons' widths are on average 15.4% of their frequencies. Four-phonon collisions make 19% of the scattering of those that carry the heat.", "Half of the heat is carried by phonons below 26 cm⁻¹, and nine tenths below 118, in a spectrum that reaches 206. Half is carried by free paths of over 3.8 nm, in modes that hold 1.2% of the heat capacity. Half is carried by phonons that are faster than 1.5 km/s, and half by those that live longer than 2.4 ps. These medians follow whichever modes still carry the heat, so more scattering can raise them. Those figures are of the mean over directions. In the worst one, half of the heat is carried by modes that hold 0.22% of the heat capacity, and the carriers' velocities have a median component that way of 0.96 km/s, and their lifetimes a median of 5.1 ps. In the best, those are 1.5%, 1.2 km/s and 1.5 ps.", "By frequency, in steps of 20 cm⁻¹ from zero, the shares of the heat are 35, 32, 12, 6, 4, 2, 3 and 3%, with 4% above 160. By branch, counted from the lowest at each wavevector, the first 6 carry 23, 26, 20, 5, 4 and 1%, and the other 24 together 22%.", "These are the 8 modes with the largest shares of the heat on this mesh of 1,071 wavevectors, each with its number of equivalent wavevectors, its frequency, speed and lifetime, and their joint share: branch 3 at q = (0, 1/17, 0), ×2, 17 cm⁻¹, 3.3 km/s, 11 ps, 2.3%; branch 3 at q = (1/9, 0, 0), ×2, 14 cm⁻¹, 2.5 km/s, 17 ps, 2.2%; branch 2 at q = (0, 1/17, 1/7), ×4, 13 cm⁻¹, 1.9 km/s, 19 ps, 2.2%; branch 3 at q = (1/9, 1/17, 0), ×4, 21 cm⁻¹, 2.9 km/s, 6.5 ps, 1.8%; branch 2 at q = (1/9, 0, −1/7), ×2, 8 cm⁻¹, 1.6 km/s, 34 ps, 1.7%; branch 3 at q = (0, 0, 1/7), ×2, 15 cm⁻¹, 3.1 km/s, 9.3 ps, 1.6%; branch 3 at q = (0, 1/17, 1/7), ×4, 22 cm⁻¹, 3.1 km/s, 4.6 ps, 1.4%; branch 1 at q = (1/9, 0, 0), ×2, 7 cm⁻¹, 1.5 km/s, 32 ps, 1.4%. The modes nearest Γ also stand for the longer waves that the mesh misses, so their shares, and those of the lowest frequencies, depend on the mesh. The four-phonon rates are sampled at random, so the lifetime and share of a mode that is scattered mostly that way can be far off.", "It would be 14% higher without four-phonon scattering, the same with one isotope of each element, and 1% lower by relaxation times, which treat every collision as resisting the flow. Tunnelling between modes gives 48% of it, or 0.23 W/(m K), which is left out of the shares of the heat above. Our own correction for the longest sound waves, which phono3py's mesh samples poorly, gives 6% of the conductivity. In grains of 100 nm, whose walls scatter every phonon, it is 0.47 W/(m K), or 96% as much. That includes 0.24 W/(m K) of tunnelling, which was calculated again with the walls' scattering added to the modes' widths. Of the heat in those grains, tunnelling aside, half is carried below 30 cm⁻¹ and nine tenths below 126, and the lowest three branches carry 65%. With tunnelling, the conductivity within such a grain is 0.29 W/(m K) along a, 0.62 along b and 0.43 along c. Tunnelling isn't calculated again for the mean values without four-phonon scattering and with one isotope of each element, but is held at 0.23 W/(m K).", "By the fitted force constants, the lowest optical mode at Γ is 38 cm⁻¹, with 61% of its kinetic energy on Te (30% on Te1 and 25% on Te2), 22% on As and 18% on Ge; and the lowest mode of the waves that double the cell, at q = (1/2, 0, 1/2), is 15 cm⁻¹, moving the atoms mostly along b, with 56% of its kinetic energy on Te (27% on Te3 and 18% on Te2), 27% on As and 17% on Ge. Under 40 cm⁻¹ the fit can be off by tens of cm⁻¹, and can hide a weak instability. A mode can be low because its atoms are heavy, so these shares needn't show which atom is held most loosely.", "At 600 K its phonons are strongly damped. Heat then also shifts their frequencies, which is left out, and can change the value by a third or more.", "A separate calculation of its harmonic spectrum, by frozen waves, found no imaginary mode at its own wavevectors.", "The remaining notes are on the crystal's structure and ground state.", "Another structure of this formula, one built by analogy with a form of SnGeTe₃, in space group P-31m, whose strongest bonds, judged by their lengths, form layers, lies 37 meV per atom below the crystal."]}, "run_times": {"this_property": ["Drawing of randomly displaced supercells: 2 s on 4 vCPUs (AMD EPYC).", "r²SCAN+rVV10 single point, 108 runs: from 39 s (30 atoms, 3×3×3 k-mesh) to 6.8 min (40 atoms, 3×3×3 k-mesh) on 4 vCPUs, summing to 3.8 h.", "r²SCAN+rVV10 single point, 29 runs: from 11 s (30 atoms, 3×3×3 k-mesh) to 1.8 min (50 atoms, 28 k-points) on 16 vCPUs, summing to 19 min.", "r²SCAN+rVV10 single point, 9 runs: from 3 s (40 atoms, 24 k-points) to 4 s (30 atoms, 80 k-points) on one H100 GPU, summing to 33 s.", "phono3py and FourPhonon, phonon Boltzmann transport with three-phonon scattering and randomly sampled four-phonon processes, after a fit of force constants to given forces (10 atoms, 1,071 three-phonon q-points): 6.5 min on 16 vCPUs (AMD EPYC).", "Together these used 22 vCPU-hours and 33 s of an H100."]}}